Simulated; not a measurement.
{"formula": "Th2N2S", "space_group": "P-3m1", "property": "lattice thermal conductivity", "of": {"temperature_K": 600}, "method": {"name": "the phonons' Boltzmann equation with three-phonon, four-phonon and isotope scattering, and wave-like tunnelling between branches, on forces from r²SCAN", "program": "The DFT code, phono3py 4.13 and FourPhonon 1.3, with our own scripts for the force constants", "known_error": "In our test of r²SCAN near 300 K on 44 crystals that are bonded in three dimensions, it lay typically 13% above single crystals' measured values and 50% above polycrystals', and one in ten was off by a factor of 2."}, "notes": ["The crystal is taken as perfectly ordered, and any mixing of its elements on one kind of site, as in a solid solution, would usually lower the conductivity, and greatly if their masses differ widely.", "The conductivity is a mean over directions, for the perfect lattice as it is at 0 K, whether or not that survives to this temperature.", "The force constants were fitted to the forces in 114 randomly displaced supercells, with Born charges found by perturbation theory with r²SCAN.", "The strongest bonds set the cubic forces' share, which says little of a loosely held atom.", "The carriers' medians are weighted by the heat that each mode carries, and that of the free path needn't be the product of the other two. These medians follow whichever modes still carry the heat, so more scattering can raise them.", "Branches are counted from the lowest at each wavevector.", "The phonons' mesh has 2,601 wavevectors, and a listed mode's share of the heat is that of all its equivalent wavevectors together. The modes nearest Γ also stand for the longer waves that the mesh misses, so their shares, and those of the lowest frequencies, depend on the mesh.", "Tunnelling between branches is in the conductivity, and is left out of the shares of the heat and of the medians.", "The grains' walls are taken to scatter every phonon. The values by axis within one grain have the bulk crystal's tunnelling.", "Wavevectors q are in the reciprocal axes of the conventional cell.", "The vibrations are calculated without spin–orbit coupling, which can shift them with such heavy atoms.", "The remaining notes are on the crystal's structure and ground state.", "The gap in r²SCAN is typically 20 to 30% too narrow, by our tests."], "structure": {"cell": {"a": 4.017, "c": 6.953}, "sites": [["Th", "2d", "1/3", "2/3", 0.2887], ["N", "2d", "1/3", "2/3", 0.6304], ["S", "1a", 0, 0, 0]], "relaxed_in": "r²SCAN", "starting_structure": "a calculated one from the Materials Project"}, "values": {"conductivity_W_per_m_K": 7.8, "conductivity_by_axis_W_per_m_K": {"a": 9.4, "b": 9.4, "c": 4.8}, "isotopically_pure_conductivity_W_per_m_K": 7.8, "conductivity_in_100_nm_grains_W_per_m_K": 5.1, "conductivity_by_axis_within_one_100_nm_grain_W_per_m_K": {"a": 6.5, "b": 6.5, "c": 2.4}, "frequency_below_which_heat_is_carried_in_100_nm_grains_cm-1": {"50%": 79, "90%": 172}, "percent_of_heat_by_the_lowest_three_branches_in_100_nm_grains": 73, "lattice_thermal_diffusivity_mm2_per_s": 3.8, "isochoric_heat_capacity_MJ_per_m3_K": 2.04, "heat_carriers": {"median_free_path_nm": 33, "median_speed_km_per_s": 2.3, "median_lifetime_ps": 15, "percent_of_heat_capacity_that_carries_half_the_heat": 2.3}, "frequency_below_which_heat_is_carried_cm-1": {"50%": 64, "90%": 138}, "percent_of_heat_by_frequency_cm-1": {"0 to 25": 11, "25 to 50": 27, "50 to 75": 23, "75 to 100": 18, "100 to 125": 8, "125 to 150": 4, "150 to 175": 3, "175 to 200": 1, "200 to 225": 0, "225 to 250": 0, "over 250": 5}, "percent_of_heat_by_branch": {"1": 30, "2": 24, "3": 28, "4": 5, "5": 6, "6": 2, "7 to 15": 6}, "modes_that_carry_the_most_heat": [{"branch": 3, "at": "q = (1/17, 0, 0)", "equivalent_wavevectors": 6, "frequency_cm-1": 28, "speed_km_per_s": 4.9, "lifetime_ps": 110, "percent_of_heat": 6.4}, {"branch": 3, "at": "q = (0, 0, 1/9)", "equivalent_wavevectors": 2, "frequency_cm-1": 24, "speed_km_per_s": 4.5, "lifetime_ps": 260, "percent_of_heat": 4.1}, {"branch": 1, "at": "q = (0, 1/17, 1/9)", "equivalent_wavevectors": 6, "frequency_cm-1": 20, "speed_km_per_s": 2.6, "lifetime_ps": 230, "percent_of_heat": 3.2}, {"branch": 3, "at": "q = (1/17, 0, 1/9)", "equivalent_wavevectors": 6, "frequency_cm-1": 38, "speed_km_per_s": 4.6, "lifetime_ps": 44, "percent_of_heat": 1.9}, {"branch": 1, "at": "q = (0, 2/17, 1/9)", "equivalent_wavevectors": 6, "frequency_cm-1": 31, "speed_km_per_s": 2.3, "lifetime_ps": 150, "percent_of_heat": 1.2}, {"branch": 1, "at": "q = (1/17, 1/17, 0)", "equivalent_wavevectors": 6, "frequency_cm-1": 24, "speed_km_per_s": 2.5, "lifetime_ps": 95, "percent_of_heat": 1.0}, {"branch": 3, "at": "q = (1/17, 1/17, 0)", "equivalent_wavevectors": 6, "frequency_cm-1": 48, "speed_km_per_s": 4.7, "lifetime_ps": 26, "percent_of_heat": 1.0}, {"branch": 3, "at": "q = (1/17, 1/17, 1/9)", "equivalent_wavevectors": 12, "frequency_cm-1": 54, "speed_km_per_s": 4.4, "lifetime_ps": 16, "percent_of_heat": 1.0}], "heat_capacity_weighted_anharmonic_linewidth_percent_of_frequency": 1.8, "cubic_forces_at_classical_thermal_displacements_percent_of_harmonic": 17, "four_phonon_percent_of_heat_carrying_phonons_scattering": 9, "tunnelling_percent_of_conductivity": 1}, "ground_state": {"method": "r²SCAN", "program": "dft", "energy_above_hull_meV_per_atom": 0, "magnetic_order": "none"}, "notes_on_the_results": {"notes": ["The conductivity would be 10% higher without four-phonon scattering, and 2% lower in the relaxation-time approximation.", "Our own correction for the longest sound waves, which phono3py's mesh samples poorly, gives 8% of the conductivity.", "By the fitted force constants, the lowest optical mode at Γ is 99 cm⁻¹, moving the atoms mostly perpendicular to c, with 99% of its kinetic energy on Th; and the lowest mode of the waves that double the cell, at A, is 50 cm⁻¹, moving the atoms mostly perpendicular to c, with 95% of its kinetic energy on Th.", "A separate calculation of its harmonic spectrum, by frozen waves, found no imaginary mode at its own wavevectors."]}, "run_times": {"this_property": ["Drawing of randomly displaced supercells: 1 s on 4 vCPUs (AMD EPYC).", "r²SCAN single point, 112 runs: from 11 s (20 atoms, 2×2×2 k-mesh) to 40 s (30 atoms, 12 k-points) on 4 vCPUs (AMD EPYC), summing to 45 min.", "r²SCAN single point, 6 runs (30 atoms): from 11 s (18 k-points) to 23 s (36 k-points) on 16 vCPUs, summing to 1.7 min.", "r²SCAN DFPT permittivity and Born charges with their ground state (5 atoms, 196 k-points, further k-points of its own for the field's response): 25 s on 4 vCPUs (AMD EPYC).", "phono3py and FourPhonon, phonon Boltzmann transport with three-phonon scattering and randomly sampled four-phonon processes, after a fit of force constants to given forces (5 atoms, 2,601 three-phonon q-points): 3.2 min on 16 vCPUs (Intel Xeon).", "Together these used 4.4 vCPU-hours."]}}